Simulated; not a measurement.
{"series": "Sn on Si in Si₃Ge", "what_changes": "the dopant's concentration, and with it the shape of its ordered array", "about": "These values are gathered from the members' own records, and the series may have further members that aren't given here. A pair of members is compared in the methods that have both. The methods disagree on it if two put it in opposite orders, each by more than any stated margin, and it's otherwise too close to tell if one is within that margin. Signs are counted likewise. A percentage is null where the mean size is within the margin. Agreement between methods doesn't show that they're right.", "quantities": [{"quantity": "free electrons for each dopant, with holes negative", "methods_and_checks": ["Plane-wave PAW calculations in VASP 6.6.1 (our patched build) of ordered supercells with the undoped lattice, on r²SCAN's structures (with rVV10 in a layered host), with no spin–orbit coupling. Our own script unfolds their bands onto the host's."], "members": [{"member": "0.521% of the Si sites (1.9×10²⁰ cm⁻³)", "note": "It takes the site Si 2g, beside 2 Si and 2 Ge. Another site or form lies close, and the other methods might prefer it.", "r²SCAN": 0.0, "TASK": 0.0, "LAK": 0.0}, {"member": "0.694% of the Si sites (2.5×10²⁰ cm⁻³)", "note": "It takes the site Si 2g, beside 2 Si and 2 Ge. Another site or form lies close, and the other methods might prefer it.", "r²SCAN": 0.0, "TASK": 0.0, "LAK": 0.0}, {"member": "1.04% of the Si sites (3.8×10²⁰ cm⁻³)", "note": "It takes the site Si 2g, beside 2 Si and 2 Ge. Another site or form lies close, and the other methods might prefer it.", "HSE06": 0.0, "r²SCAN": 0.0, "TASK": 0.0, "LAK": 0.0}, {"member": "2.08% of the Si sites (7.5×10²⁰ cm⁻³)", "note": "It takes the site Si 2g, beside 2 Si and 2 Ge. Another site or form lies close, and the other methods might prefer it.", "HSE06": 0.0, "r²SCAN": 0.0, "TASK": 0.0, "LAK": 0.0}, {"member": "4.17% of the Si sites (1.5×10²¹ cm⁻³)", "note": "It takes the site Si 2g, beside 2 Si and 2 Ge. Another site or form lies close, and the other methods might prefer it.", "HSE06": 0.0, "r²SCAN": 0.0, "TASK": 0.0, "LAK": 0.0}], "agreement": {"margin": 0.15, "all methods": {"on_each_member's_sign": {"agree": 0, "disagree": 0, "too_close_to_tell": 5}, "on_each_pair's_order": {"agree": 0, "disagree": 0, "too_close_to_tell": 10}}, "TASK against r²SCAN": {"on_each_member's_sign": {"agree": 0, "disagree": 0, "too_close_to_tell": 5}, "on_each_pair's_order": {"agree": 0, "disagree": 0, "too_close_to_tell": 10}, "mean_difference": 0.0, "mean_absolute_difference_as_percent_of_the_mean_size": null, "mean_absolute_difference_in_changes_between_members_as_percent_of_their_mean_size": null}, "LAK against r²SCAN": {"on_each_member's_sign": {"agree": 0, "disagree": 0, "too_close_to_tell": 5}, "on_each_pair's_order": {"agree": 0, "disagree": 0, "too_close_to_tell": 10}, "mean_difference": 0.0, "mean_absolute_difference_as_percent_of_the_mean_size": null, "mean_absolute_difference_in_changes_between_members_as_percent_of_their_mean_size": null}, "HSE06 against r²SCAN": {"on_each_member's_sign": {"agree": 0, "disagree": 0, "too_close_to_tell": 3}, "on_each_pair's_order": {"agree": 0, "disagree": 0, "too_close_to_tell": 3}, "mean_difference": 0.0, "mean_absolute_difference_as_percent_of_the_mean_size": null, "mean_absolute_difference_in_changes_between_members_as_percent_of_their_mean_size": null}}}, {"quantity": "the gap between the cell's own filled and empty bands, at the undoped lattice, in eV", "methods_and_checks": ["Plane-wave PAW calculations in VASP 6.6.1 (our patched build) of ordered supercells with the undoped lattice, on r²SCAN's structures (with rVV10 in a layered host), with no spin–orbit coupling. Our own script unfolds their bands onto the host's. It's over the k-points that were run, and counts the dopant's own bands. It's negative where they overlap, and isn't given where the carriers are clearly free or a band is partly filled."], "members": [{"member": "0.521% of the Si sites (1.9×10²⁰ cm⁻³)", "note": "It takes the site Si 2g, beside 2 Si and 2 Ge. Another site or form lies close, and the other methods might prefer it.", "r²SCAN": 0.542, "TASK": 0.746, "LAK": 0.915}, {"member": "0.694% of the Si sites (2.5×10²⁰ cm⁻³)", "note": "It takes the site Si 2g, beside 2 Si and 2 Ge. Another site or form lies close, and the other methods might prefer it.", "r²SCAN": 0.539, "TASK": 0.742, "LAK": 0.91}, {"member": "1.04% of the Si sites (3.8×10²⁰ cm⁻³)", "note": "It takes the site Si 2g, beside 2 Si and 2 Ge. Another site or form lies close, and the other methods might prefer it.", "HSE06": 0.879, "r²SCAN": 0.529, "TASK": 0.733, "LAK": 0.898}, {"member": "2.08% of the Si sites (7.5×10²⁰ cm⁻³)", "note": "It takes the site Si 2g, beside 2 Si and 2 Ge. Another site or form lies close, and the other methods might prefer it.", "HSE06": 0.872, "r²SCAN": 0.523, "TASK": 0.725, "LAK": 0.887}, {"member": "4.17% of the Si sites (1.5×10²¹ cm⁻³)", "note": "It takes the site Si 2g, beside 2 Si and 2 Ge. Another site or form lies close, and the other methods might prefer it.", "HSE06": 0.821, "r²SCAN": 0.479, "TASK": 0.68, "LAK": 0.832}], "agreement": {"margin": 0.01, "all methods": {"on_each_member's_sign": {"agree": 5, "disagree": 0}, "on_each_pair's_order": {"agree": 7, "disagree": 0, "too_close_to_tell": 3}}, "TASK against r²SCAN": {"on_each_member's_sign": {"agree": 5, "disagree": 0}, "on_each_pair's_order": {"agree": 7, "disagree": 0, "too_close_to_tell": 3}, "mean_difference": 0.203, "mean_absolute_difference_as_percent_of_the_mean_size": 38.8, "mean_absolute_difference_in_changes_between_members_as_percent_of_their_mean_size": 5.6}, "LAK against r²SCAN": {"on_each_member's_sign": {"agree": 5, "disagree": 0}, "on_each_pair's_order": {"agree": 7, "disagree": 0, "too_close_to_tell": 3}, "mean_difference": 0.366, "mean_absolute_difference_as_percent_of_the_mean_size": 70.1, "mean_absolute_difference_in_changes_between_members_as_percent_of_their_mean_size": 33.1}, "HSE06 against r²SCAN": {"on_each_member's_sign": {"agree": 3, "disagree": 0}, "on_each_pair's_order": {"agree": 2, "disagree": 0, "too_close_to_tell": 1}, "mean_difference": 0.347, "mean_absolute_difference_as_percent_of_the_mean_size": 68.0, "mean_absolute_difference_in_changes_between_members_as_percent_of_their_mean_size": 16.0}}}, {"quantity": "the change in the gap between the host's band edges, at the undoped lattice, in eV", "methods_and_checks": ["Plane-wave PAW calculations in VASP 6.6.1 (our patched build) of ordered supercells with the undoped lattice, on r²SCAN's structures (with rVV10 in a layered host), with no spin–orbit coupling. Our own script unfolds their bands onto the host's. None of these functionals has the carriers' dynamical screening, which narrows a real doped crystal's gap, and only the hybrid has part of their exchange. The gap's narrowing by carriers missed our check: for Si in β-Ga₂O₃ and Zn in GaAs, HSE06 gave only about 12% of that inferred from measurements, and the meta-GGAs about 5%. For 11 isovalent dopants in tetrahedral hosts and In₂O₃, HSE06's change of gap, with the lattice free, always had the measured sign, and a median error of 0.02 eV, or 18% (15 to 34% in the meta-GGAs). It missed our check on the differences between one host's dopants. The array's shape matters. For 147 dopants in two shapes of cell, scaled to one concentration, r²SCAN's change of gap differed by a median of 0.012 eV (28% of it), and for one in ten by over 0.04 eV, or more than its own size. The edges are the host's own, at Γ and at M, and each is the mean of any states that the dopant splits, at one k-point of the cell. Its own states, a split-off one or another valley may lie further into the gap."], "members": [{"member": "0.521% of the Si sites (1.9×10²⁰ cm⁻³)", "note": "It takes the site Si 2g, beside 2 Si and 2 Ge. Another site or form lies close, and the other methods might prefer it.", "r²SCAN": -0.008, "TASK": -0.009, "LAK": -0.011}, {"member": "0.694% of the Si sites (2.5×10²⁰ cm⁻³)", "note": "It takes the site Si 2g, beside 2 Si and 2 Ge. Another site or form lies close, and the other methods might prefer it.", "r²SCAN": -0.012, "TASK": -0.012, "LAK": -0.015}, {"member": "1.04% of the Si sites (3.8×10²⁰ cm⁻³)", "note": "It takes the site Si 2g, beside 2 Si and 2 Ge. Another site or form lies close, and the other methods might prefer it.", "HSE06": -0.022, "r²SCAN": -0.02, "TASK": -0.02, "LAK": -0.025}, {"member": "2.08% of the Si sites (7.5×10²⁰ cm⁻³)", "note": "It takes the site Si 2g, beside 2 Si and 2 Ge. Another site or form lies close, and the other methods might prefer it.", "HSE06": -0.029, "r²SCAN": -0.024, "TASK": -0.025, "LAK": -0.033}, {"member": "4.17% of the Si sites (1.5×10²¹ cm⁻³)", "note": "It takes the site Si 2g, beside 2 Si and 2 Ge. Another site or form lies close, and the other methods might prefer it.", "HSE06": -0.073, "r²SCAN": -0.063, "TASK": -0.066, "LAK": -0.082}], "agreement": {"margin": 0.01, "all methods": {"on_each_member's_sign": {"agree": 4, "disagree": 0, "too_close_to_tell": 1}, "on_each_pair's_order": {"agree": 7, "disagree": 0, "too_close_to_tell": 3}}, "TASK against r²SCAN": {"on_each_member's_sign": {"agree": 4, "disagree": 0, "too_close_to_tell": 1}, "on_each_pair's_order": {"agree": 7, "disagree": 0, "too_close_to_tell": 3}, "mean_difference": -0.001, "mean_absolute_difference_as_percent_of_the_mean_size": 3.9, "mean_absolute_difference_in_changes_between_members_as_percent_of_their_mean_size": 5.7}, "LAK against r²SCAN": {"on_each_member's_sign": {"agree": 4, "disagree": 0, "too_close_to_tell": 1}, "on_each_pair's_order": {"agree": 7, "disagree": 0, "too_close_to_tell": 3}, "mean_difference": -0.0078, "mean_absolute_difference_as_percent_of_the_mean_size": 30.7, "mean_absolute_difference_in_changes_between_members_as_percent_of_their_mean_size": 31.1}, "HSE06 against r²SCAN": {"on_each_member's_sign": {"agree": 3, "disagree": 0}, "on_each_pair's_order": {"agree": 2, "disagree": 0, "too_close_to_tell": 1}, "mean_difference": -0.00567, "mean_absolute_difference_as_percent_of_the_mean_size": 15.9, "mean_absolute_difference_in_changes_between_members_as_percent_of_their_mean_size": 18.6}}}, {"quantity": "the change in the gap once the lattice is free, in eV", "methods_and_checks": ["Plane-wave PAW calculations in VASP 6.6.1 (our patched build) of ordered supercells with the undoped lattice, on r²SCAN's structures (with rVV10 in a layered host), with no spin–orbit coupling. Our own script unfolds their bands onto the host's. None of these functionals has the carriers' dynamical screening, which narrows a real doped crystal's gap, and only the hybrid has part of their exchange. The gap's narrowing by carriers missed our check: for Si in β-Ga₂O₃ and Zn in GaAs, HSE06 gave only about 12% of that inferred from measurements, and the meta-GGAs about 5%. For 11 isovalent dopants in tetrahedral hosts and In₂O₃, HSE06's change of gap, with the lattice free, always had the measured sign, and a median error of 0.02 eV, or 18% (15 to 34% in the meta-GGAs). It missed our check on the differences between one host's dopants. The array's shape matters. For 147 dopants in two shapes of cell, scaled to one concentration, r²SCAN's change of gap differed by a median of 0.012 eV (28% of it), and for one in ten by over 0.04 eV, or more than its own size. The edges are the host's own, at Γ and at M, and each is the mean of any states that the dopant splits, at one k-point of the cell. Its own states, a split-off one or another valley may lie further into the gap. To that is added the undoped host's change of gap, in r²SCAN, under the strain that would free the doped cell."], "members": [{"member": "0.521% of the Si sites (1.9×10²⁰ cm⁻³)", "note": "It takes the site Si 2g, beside 2 Si and 2 Ge. Another site or form lies close, and the other methods might prefer it.", "r²SCAN": -0.004, "TASK": -0.004, "LAK": -0.006}, {"member": "0.694% of the Si sites (2.5×10²⁰ cm⁻³)", "note": "It takes the site Si 2g, beside 2 Si and 2 Ge. Another site or form lies close, and the other methods might prefer it.", "r²SCAN": -0.006, "TASK": -0.006, "LAK": -0.009}, {"member": "1.04% of the Si sites (3.8×10²⁰ cm⁻³)", "note": "It takes the site Si 2g, beside 2 Si and 2 Ge. Another site or form lies close, and the other methods might prefer it.", "HSE06": -0.013, "r²SCAN": -0.011, "TASK": -0.011, "LAK": -0.016}, {"member": "2.08% of the Si sites (7.5×10²⁰ cm⁻³)", "note": "It takes the site Si 2g, beside 2 Si and 2 Ge. Another site or form lies close, and the other methods might prefer it.", "HSE06": -0.01, "r²SCAN": -0.006, "TASK": -0.007, "LAK": -0.015}, {"member": "4.17% of the Si sites (1.5×10²¹ cm⁻³)", "note": "It takes the site Si 2g, beside 2 Si and 2 Ge. Another site or form lies close, and the other methods might prefer it.", "HSE06": -0.036, "r²SCAN": -0.026, "TASK": -0.029, "LAK": -0.045}], "agreement": {"margin": 0.01, "all methods": {"on_each_member's_sign": {"agree": 2, "disagree": 0, "too_close_to_tell": 3}, "on_each_pair's_order": {"agree": 4, "disagree": 0, "too_close_to_tell": 6}}, "TASK against r²SCAN": {"on_each_member's_sign": {"agree": 2, "disagree": 0, "too_close_to_tell": 3}, "on_each_pair's_order": {"agree": 4, "disagree": 0, "too_close_to_tell": 6}, "mean_difference": -0.0008, "mean_absolute_difference_as_percent_of_the_mean_size": 7.5, "mean_absolute_difference_in_changes_between_members_as_percent_of_their_mean_size": null}, "LAK against r²SCAN": {"on_each_member's_sign": {"agree": 2, "disagree": 0, "too_close_to_tell": 3}, "on_each_pair's_order": {"agree": 4, "disagree": 0, "too_close_to_tell": 6}, "mean_difference": -0.0076, "mean_absolute_difference_as_percent_of_the_mean_size": 71.7, "mean_absolute_difference_in_changes_between_members_as_percent_of_their_mean_size": null}, "HSE06 against r²SCAN": {"on_each_member's_sign": {"agree": 2, "disagree": 0, "too_close_to_tell": 1}, "on_each_pair's_order": {"agree": 2, "disagree": 0, "too_close_to_tell": 1}, "mean_difference": -0.00533, "mean_absolute_difference_as_percent_of_the_mean_size": 37.2, "mean_absolute_difference_in_changes_between_members_as_percent_of_their_mean_size": 40.0}}}, {"quantity": "the lattice's mean linear strain over the dopants' density, in Å³", "methods_and_checks": ["r²SCAN in VASP 6.6.1 (our patched build): the stress of an ordered supercell, relaxed at the undoped lattice, over the host's stiffness. Against measured lattices, for 17 dopants in Si, Ge, diamond, GaAs, GaSb and two oxides, the median error in the strain over the dopants' density was 0.25 Å³, or 9%, with every sign right, which passed our check. In those oxides, Nb's in SrTiO₃ was 1% too large, and Sn's in In₂O₃ 37% too small. It has no layered host."], "members": [{"member": "0.521% of the Si sites (1.9×10²⁰ cm⁻³)", "note": "It takes the site Si 2g, beside 2 Si and 2 Ge. Another site or form lies close, and the other methods might prefer it.", "r²SCAN": 4.0}, {"member": "0.694% of the Si sites (2.5×10²⁰ cm⁻³)", "note": "It takes the site Si 2g, beside 2 Si and 2 Ge. Another site or form lies close, and the other methods might prefer it.", "r²SCAN": 4.02}, {"member": "1.04% of the Si sites (3.8×10²⁰ cm⁻³)", "note": "It takes the site Si 2g, beside 2 Si and 2 Ge. Another site or form lies close, and the other methods might prefer it.", "r²SCAN": 4.08}, {"member": "2.08% of the Si sites (7.5×10²⁰ cm⁻³)", "note": "It takes the site Si 2g, beside 2 Si and 2 Ge. Another site or form lies close, and the other methods might prefer it.", "r²SCAN": 4.03}, {"member": "4.17% of the Si sites (1.5×10²¹ cm⁻³)", "note": "It takes the site Si 2g, beside 2 Si and 2 Ge. Another site or form lies close, and the other methods might prefer it.", "r²SCAN": 4.07}]}]}